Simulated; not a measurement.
{"formula": "UCoGa5", "space_group": "P4/mmm", "property": "surface energy and work function", "of": {"face": "(1 0 0)", "terminations": ["UCoGa2, with 3 Ga at 2.10 Å beneath it as cut", "3 Ga, with UCoGa2 at 2.11 Å beneath it as cut"]}, "method": {"name": "r²SCAN on a slab", "program": "dft", "known_error": "In our r²SCAN tests on four faces of Fe and Ni, work functions were 0.25 to 1.0 eV too low, and Fe's mean surface energy matched measurement; other magnets' are untested."}, "notes": ["The slab was started in the crystal's magnetic order, and no other was tried at the face.", "Its f electrons can settle in other orbitals than the crystal's, which isn't checked directly. In our tests that moved a metal's surface energy by about 0.1 J/m², and made an oxide's far too high.", "The surface stress is rough: in our test on one face of a metal, it went from 0.8 to 1.9 N/m with the mesh and the thickness.", "The moments are sizes, for each element's outermost atoms, however deep those lie. Each is within a sphere whose radius is about 0.4 of its atom's shortest bond, so a change in that bond at the face changes the value by that alone.", "The cut breaks 21.0 Ga–Ga (2.98 Å), 14.0 U–Ga (2.98 Å) and 7.0 Co–Ga (2.46 Å) bonds per nm², for the two new faces together.", "The slab's two sides differ, so its energy and stress are their means, and any pair of numbers is in the order of the terminations.", "The slab is bare and stoichiometric. A learned potential (PET-OMat) chose its cut and starting positions, from which r²SCAN relaxed it, with its middle held. A reconstruction may have been missed, and no other thickness was tried.", "The values leave out spin–orbit coupling.", "The remaining notes are on the crystal's structure and ground state.", "A partly filled 5f shell has several states in r²SCAN, and a calculation can end in one that is up to 0.1 eV per atom above the lowest, with another gap and another ranking of the magnetic orders. In our tests, r²SCAN's volumes for metals with moments on uranium ran from 4% too small to 7% too large.", "DFT can miss strong correlation in the 5f bands of uranium, so the real states at the Fermi level may be quite different.", "r²SCAN can give a metal moments that are too large, or that the real one lacks, and can choose the wrong order."], "caution": "Some of these results are doubtful; see the notes after them.", "values": {"mean_surface_energy_J_per_m2": 1.46, "work_function_eV": [3.84, 4.53], "mean_tensile_surface_stress_averaged_over_directions_N_per_m": 1.2, "outer_atoms_move_out_from_slab_middle_A": [{"U": 0.05, "Co": -0.13, "Ga": 0.06}, {"Ga": 0.0}], "moment_within_spheres_of_topmost_atoms_μB": [{"U": 2.45, "Co": 1.07}, {"U": 2.17, "Co": 0.66}], "their_moment_within_spheres_in_the_crystal_μB": [{"U": 2.16, "Co": 0.72}, {"U": 2.16, "Co": 0.72}]}, "structure": {"cell": {"a": 4.211, "c": 6.772}, "sites": [["U", "1a", 0, 0, 0], ["Co", "1b", 0, 0, 0.5], ["Ga", "1c", 0.5, 0.5, 0], ["Ga", "4i", 0, 0.5, 0.3108]], "relaxed_in": "r²SCAN", "starting_structure": "a measured one from the Crystallography Open Database", "slab": {"atoms": 42, "thickness_A": 12.6, "surface_cell": {"a": 6.77, "b": 8.42, "gamma": 90.0}}}, "ground_state": {"method": "r²SCAN", "program": "dft", "energy_above_hull_meV_per_atom": 0, "magnetic_order": "antiferromagnetic"}, "notes_on_the_results": {"notes": ["Those differ slightly, which adds to the error of any difference between the runs, and can by itself fail a check.", "The remaining notes are on the crystal's structure and ground state.", "The ground state's moments on uranium are the spins alone, without the orbital moments that spin–orbit coupling brings. The real moments on uranium, and their order, may be quite different, and in many such metals they vanish."]}, "run_times": {"this_property": ["The learned potential PET-OMat, first guess at the structure, which DFT may not use (14 atoms): 6 s on 4 vCPUs (AMD EPYC).", "The learned potential PET-OMat, screening and relaxations of candidate slabs, 3 runs (at most 96 atoms): from 39 s (1 face) to 2.7 min (13 faces) on 16 vCPUs, summing to 4.2 min.", "r²SCAN relaxation in a fixed cell (42 atoms, 28 k-points, spin-polarised, cell with vacuum, 8 steps): 4.4 min on one H100 GPU.", "r²SCAN relaxation in a fixed cell (28 atoms, 49 k-points, spin-polarised, cell with vacuum, 6 steps): 4.6 min on 16 vCPUs (AMD EPYC).", "r²SCAN single point, 2 runs (spin-polarised, cell with vacuum): 3.8 min (28 atoms, 100 k-points) and 20 min (42 atoms, 60 k-points) on 16 vCPUs (AMD EPYC).", "r²SCAN single point, 3 runs (14 atoms, spin-polarised): from 79 s (10×10×10 k-mesh) to 4.5 min (900 k-points) on 4 vCPUs (Intel Xeon), summing to 8.8 min.", "r²SCAN single point, 2 runs (spin-polarised, cell with vacuum): 43 s (28 atoms, 100 k-points) and 3.2 min (42 atoms, 56 k-points) on 16 vCPUs.", "r²SCAN relaxation in a fixed cell, 2 runs (spin-polarised, cell with vacuum): 54 s (42 atoms, 30 k-points, 4 steps) and 97 s (28 atoms, 49 k-points, 5 steps) on 16 vCPUs.", "Together these used 11 vCPU-hours and 4.4 min of an H100.", "These runs were for 4 cuts of its faces together."]}}